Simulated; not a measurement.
{"formula": "Sc4Ru3Rh", "space_group": "I4/mmm", "property": "Mössbauer parameters", "of": {"nucleus": "99Ru"}, "method": {"name": "r²SCAN", "program": "dft", "known_error": "In our tests its isomer shifts missed 11 measured ones by 0.06 mm/s on average, of a range of 1.9."}, "notes": ["The parameters are for atoms at rest. Velocities are for the γ ray of 89.4 keV. The coupling is eQVzz, for the excited level's tabulated quadrupole moment Q of +231 mb (Stone, IAEA, INDC(NDS)-0833, 2021). A site's number counts its element's sites in the structure's order.", "The isomer shift is against Ru metal, from the density at the nucleus by a straight line that is fitted to the measured shifts of 11 sites. Four of those are complex ions, which we calculated in salts of our own choice. We haven't compared this nucleus's calculated couplings with measured ones."], "structure": {"cell": {"a": 4.518, "c": 12.788}, "sites": [["Sc", "8g", 0, 0.5, 0.1264], ["Ru", "2a", 0, 0, 0], ["Ru", "4e", 0, 0, 0.2498], ["Rh", "2b", 0, 0, 0.5]], "relaxed_in": "r²SCAN", "starting_structure": "a calculated one from the Alexandria database"}, "values": {"sites": {"Ru1": {"isomer_shift_mm_per_s": -0.17, "quadrupole_coupling_mm_per_s": -0.16, "Vzz_1e21_V_per_m2": -2.05, "asymmetry": 0, "Vzz_axis": "along c"}, "Ru2": {"isomer_shift_mm_per_s": -0.11, "quadrupole_coupling_mm_per_s": 0.09, "Vzz_1e21_V_per_m2": 1.17, "asymmetry": 0, "Vzz_axis": "along c"}}, "mean_isomer_shift_mm_per_s": -0.13}, "ground_state": {"method": "r²SCAN", "program": "dft", "energy_above_hull_meV_per_atom": 0, "magnetic_order": "none"}, "notes_on_the_results": {"notes": ["At Ru1, a coarser mesh of k-points changes the quadrupole coupling by 0.01 mm/s.", "By Löwdin's projections, Ru1's d orbitals hold 7.64 electrons, and dxy + dx²−y² − (dxz + dyz)/2 − dz² is +0.01, with z along the axis of Vzz; Ru2's d orbitals hold 7.63 electrons, and dxy + dx²−y² − (dxz + dyz)/2 − dz² is 0.00, with z along the axis of Vzz. These counts move charge from anions to cations, so they compare only between sites with like neighbours, and to about 0.03 electron. A positive imbalance makes Vzz more positive, but uneven p orbitals, which aren't counted, often outweigh it."]}, "run_times": {"this_property": ["r²SCAN single point with electric field gradients (8 atoms, 3,087 k-points): 11 s on 16 vCPUs (AMD EPYC).", "r²SCAN single point with electric field gradients (8 atoms, 1,600 k-points): 21 s on 4 vCPUs (AMD EPYC).", "r²SCAN single point (8 atoms, 800 k-points): 19 s on 4 vCPUs (AMD EPYC).", "Together these used 5.6 vCPU-minutes."]}}